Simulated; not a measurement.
{"formula": "PdCuAsO", "space_group": "P4/nmm", "property": "phonon spectrum", "method": {"name": "harmonic phonons by finite displacements in r²SCAN", "program": "The DFT code for the forces and phonopy 4.13 for the interpolation, with our own scripts for the force constants and sums", "known_error": "In our tests on crystals that r²SCAN makes magnetic metals, the highest optical frequency at Γ, without any longitudinal shift, was typically 4% from the measured one and at worst 19% (12 crystals), but it gave a stable ferromagnet (hcp Co) a large imaginary mode in two programs."}, "notes": ["The force constants are from frozen waves at 6 distinct wavevectors, on a superlattice that is at least 7 Å across. The softest waves were calculated again with more k-points.", "Its magnetic state has less symmetry than its space group, as has any distortion that comes with it, which can split modes, and where it makes two kinds of one named point, the softer is listed.", "The electrons are smeared by 0.15 eV, which weakens any anomaly that comes from the Fermi surface.", "The sums over the modes are given whether or not the crystal survives to each temperature, and leave out anharmonicity, thermal expansion, the electrons' part and the spins' part.", "The k-points can move a metal's low modes far: in our tests a denser mesh raised one by half in one metal, and made a large imaginary one real in another.", "The spectrum is that of this magnetic state, and weak moments that the real metal lacks could hide an instability.", "An instability that the Fermi surface causes between the calculated wavevectors could be missed, as could a weak one to a uniform strain.", "The Debye temperature is that of a Debye spectrum with the same mean frequency, and can lie far from the usual one, which rests on the sound waves.", "A negative frequency is an imaginary one.", "Wavevectors q are in the reciprocal axes of the conventional cell."], "caution": "Some of these results are doubtful; see the notes after them.", "structure": {"origin_choice": 2, "cell": {"a": 3.914, "c": 8.674}, "sites": [["Pd", "2a", 0.75, 0.25, 0], ["Cu", "2c", 0.25, 0.25, 0.4692], ["As", "2c", 0.25, 0.25, 0.1727], ["O", "2b", 0.75, 0.25, 0.5]], "relaxed_in": "r²SCAN", "starting_structure": "a calculated one from the Open Quantum Materials Database"}, "values": {"has_imaginary_modes": false, "highest_frequency_cm-1": 525, "optical_frequencies_at_gamma_cm-1": [28, 28, 90, 103, 110, 115, 116, 198, 201, 202, 204, 206, 209, 233, 233, 234, 263, 469, 469, 520, 525], "frequencies_at_zone_boundary_cm-1": {"Z": [16, 16, 23, 23, 49, 76, 105, 112, 117, 118, 198, 201, 202, 204, 208, 210, 233, 234, 234, 265, 469, 469, 521, 525], "M": [52, 52, 104, 106, 115, 116, 143, 143, 144, 144, 169, 169, 187, 187, 234, 234, 260, 261, 296, 299, 299, 300, 452, 457], "A": [52, 52, 104, 106, 115, 116, 144, 144, 144, 144, 169, 170, 187, 187, 234, 234, 260, 261, 296, 299, 299, 300, 452, 458], "R": [54, 54, 90, 90, 91, 91, 142, 142, 158, 158, 173, 173, 205, 205, 206, 206, 232, 232, 267, 267, 399, 399, 488, 488], "X": [56, 56, 90, 90, 91, 91, 141, 141, 158, 158, 173, 173, 204, 204, 205, 205, 232, 232, 267, 267, 398, 398, 488, 488]}, "dispersion_cm-1": {"(ζ, 0, 0)": {"ζ = 0": [0, 0, 0, 28, 28, 90, 103, 110, 115, 116, 198, 201, 202, 204, 206, 209, 233, 233, 234, 263, 469, 469, 520, 525], "ζ = 1/8*": [-4, 29, 39, 52, 73, 87, 104, 111, 114, 120, 196, 200, 201, 202, 212, 214, 221, 231, 239, 261, 460, 470, 509, 520], "ζ = 1/4*": [17, 53, 64, 83, 92, 101, 110, 115, 129, 138, 187, 194, 199, 205, 208, 216, 223, 229, 241, 256, 436, 472, 474, 511], "ζ = 3/8*": [38, 66, 76, 84, 97, 102, 128, 129, 138, 176, 179, 182, 187, 200, 213, 222, 223, 234, 240, 267, 409, 428, 478, 499], "ζ = 1/2": [56, 56, 90, 90, 91, 91, 141, 141, 158, 158, 173, 173, 204, 204, 205, 205, 232, 232, 267, 267, 398, 398, 488, 488]}, "(ζ, ζ, 0)": {"ζ = 0": [0, 0, 0, 28, 28, 90, 103, 110, 115, 116, 198, 201, 202, 204, 206, 209, 233, 233, 234, 263, 469, 469, 520, 525], "ζ = 1/8*": [9, 34, 53, 60, 86, 103, 110, 113, 116, 117, 192, 193, 202, 210, 215, 215, 216, 222, 243, 258, 451, 469, 502, 511], "ζ = 1/4*": [32, 61, 77, 93, 101, 108, 111, 113, 128, 178, 180, 195, 197, 205, 207, 207, 230, 242, 243, 254, 404, 438, 467, 489], "ζ = 3/8*": [49, 61, 83, 106, 110, 113, 130, 136, 141, 172, 173, 175, 182, 187, 217, 238, 250, 258, 269, 272, 341, 358, 458, 467], "ζ = 1/2": [52, 52, 104, 106, 115, 116, 143, 143, 144, 144, 169, 169, 187, 187, 234, 234, 260, 261, 296, 299, 299, 300, 452, 457]}, "(0, 0, ζ)": {"ζ = 0": [0, 0, 0, 28, 28, 90, 103, 110, 115, 116, 198, 201, 202, 204, 206, 209, 233, 233, 234, 263, 469, 469, 520, 525], "ζ = 1/8*": [5, 5, 16, 28, 28, 89, 104, 110, 115, 116, 198, 201, 202, 204, 206, 209, 233, 233, 234, 264, 469, 469, 520, 525], "ζ = 1/4*": [10, 10, 26, 26, 31, 84, 104, 111, 116, 117, 198, 201, 202, 204, 207, 209, 233, 234, 234, 264, 469, 469, 520, 525], "ζ = 3/8*": [14, 14, 24, 24, 43, 79, 104, 112, 117, 117, 198, 201, 202, 204, 207, 210, 233, 234, 234, 265, 469, 469, 521, 525], "ζ = 1/2": [16, 16, 23, 23, 49, 76, 105, 112, 117, 118, 198, 201, 202, 204, 208, 210, 233, 234, 234, 265, 469, 469, 521, 525]}}, "density_of_states": {"bin_width_cm-1": 40, "percent_of_modes": [3, 9, 16, 10, 16, 17, 11, 1, 1, 2, 3, 7, 4, 0]}, "mean_frequency_cm-1": 206, "mean_frequency_by_element_cm-1": {"Pd": 145, "Cu": 183, "As": 156, "O": 342}, "debye_temperature_of_the_mean_frequency_K": 396, "widest_gap_cm-1": 0, "zero_point_energy_meV_per_atom": 38.4, "vibrational_free_energy_meV_per_atom": {"50 K": 38, "100 K": 34, "200 K": 16, "298 K": -12, "600 K": -138, "1000 K": -365}, "vibrational_entropy_J_per_K_mol_atoms": {"50 K": 3.9, "100 K": 10.8, "200 K": 22.8, "298 K": 31.4, "600 K": 47.9, "1000 K": 60.4}, "isochoric_heat_capacity_J_per_K_mol_atoms": {"50 K": 6.5, "100 K": 13.9, "200 K": 20.3, "298 K": 22.5, "600 K": 24.3, "1000 K": 24.7}, "isochoric_specific_heat_at_298_K_J_per_g_K": 0.345, "mean_on_site_force_constant_N_per_m": {"Pd": 162, "Cu": 166, "As": 125, "O": 127}, "rms_displacement_along_one_axis_at_298_K_Å": null, "rms_displacement_along_one_axis_at_0_K_Å": null, "rms_displacement_by_axis_at_298_K_Å": null}, "ground_state": {"method": "r²SCAN", "program": "dft", "energy_above_hull_meV_per_atom": 310, "magnetic_order": "antiferromagnetic"}, "notes_on_the_results": {"notes": ["No mode is imaginary at the wavevectors that were calculated. Between them the interpolation dips to 11i cm⁻¹ in a few modes, which is probably its own error. Calculated directly at q = (1/8, 1/8, 0), where it gave 11i, the lowest mode is 16 cm⁻¹.", "The zone's boundary is listed only where a wave doubles the cell. The softest mode there has 59% of its kinetic energy on Pd and 41% on As, and moves the atoms mostly perpendicular to c.", "The spectrum has no gap wider than 6 cm⁻¹.", "The displacements are unsettled and may be far off, and the sums at 50 to 200 K are less sure than the rest, since they rest on the longest waves, which the interpolation makes too soft.", "The forces are those of its calculated antiferromagnetic order at 0 K.", "The dispersion's lines are in the reciprocal axes of the conventional cell, and run from Γ up to the wave that doubles the primitive cell. A point with * is interpolated, which is least sure for the lowest branches, and can make a real mode imaginary. On a superlattice under 10 Å across, a low mode with * can be off by half or more, as one was in our test of HfVGe. The moments make some equivalent directions unlike. Each line is only one of those, and its indices don't say which. Here the interpolation may well make the lowest modes too soft.", "The remaining notes are on the crystal's structure and ground state.", "Only some starts reach its moments, and DFT often gives such a metal moments that the real one lacks, so this one's may not be real."]}, "run_times": {"this_property": ["r²SCAN single point, 46 runs (spin-polarised): from 39 s (16 atoms, 400 k-points) to 16 min (64 atoms, 100 k-points) on 16 vCPUs (AMD EPYC), summing to 3.5 h.", "phonopy, phonon spectrum and thermal properties from given force constants (8 atoms): 1 s on 4 vCPUs (AMD EPYC).", "phonopy, phonon density of states from given force constants (8 atoms): 2 s on 4 vCPUs (AMD EPYC).", "phonopy, phonon dispersion from given force constants (8 atoms): 2 s on 4 vCPUs (AMD EPYC).", "Together these used 55 vCPU-hours."]}}